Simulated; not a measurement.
{"formula": "AuTe2I", "space_group": "Pmma", "property": "optical response and colour of a metal", "method": {"name": "r²SCAN+rVV10", "program": "dft", "known_error": "In our tests on 21 metals, its reflectance near 633 nm missed the measured one by 4 percentage points in the median, but by 19 to 28 in copper, TiN and AuAl₂, and in an earlier test by 38 in VN."}, "notes": ["The spectrum is that of independent particles, without local fields or spin–orbit coupling. The free electrons' damping isn't calculated, but taken as 0.1 eV. The transitions between bands are smeared by 0.1 eV, and their lifetimes, which would smooth peaks and dips, are left out.", "A reflectance is a flat surface's at normal incidence, and the colour is that of its mirror reflection in daylight. They and ε are means over polarisations. The film is free-standing and has that mean ε, and the sunlight is AM1.5G. The sphere is far smaller than the wavelength, and a value for a range is a mean over photon energy.", "r²SCAN+rVV10 puts the filled d bands of Au too high, so any transitions from them begin too low, in a true metal by some tenths of an eV."], "caution": "Some of these results are doubtful; see the notes after them.", "values": {"unscreened_plasma_energy_of_free_electrons_eV": null, "polarisation_of_plasmon_and_onset": "none, as they are those of the mean ε", "lowest_plasmon_eV": null, "interband_onset_eV": null, "reflectance_percent": {"450 nm": 41, "550 nm": 49, "633 nm": 52, "650 nm": 53}, "permittivity_at_633_nm": {"ε1": -0.52, "ε2": 18}, "interband_ε2": {"0.5 eV": 10, "0.75 eV": 13, "1 eV": 17, "1.25 eV": 30, "1.5 eV": 31, "2 eV": 17, "3 eV": 8.8, "5 eV": 6.3}, "plasmonic_quality_−ε1/ε2_at_633_nm": 0.03, "colour_CIELAB": {"L*": 75, "a*": 2, "b*": 8, "C*": 9}, "sunlight_absorbed_by_an_opaque_piece_percent": 50, "daylight_through_a_10_nm_film_percent": 33, "width_of_hyperbolic_range_eV": 0.0, "absorption_of_a_small_sphere_in_water_um2_per_um3": {"400 to 700 nm": 20, "700 to 1350 nm": 3.7}, "mean_interband_ε2_from_800_to_2500_nm": 21}, "structure": {"cell": {"a": 12.763, "b": 4.075, "c": 4.764}, "sites": [["Au", "2a", 0, 0, 0], ["Te", "4j", 0.0811, 0.5, 0.3036], ["I", "2e", 0.25, 0, 0.7709]], "relaxed_in": "r²SCAN+rVV10", "starting_structure": "a measured one from the Crystallography Open Database"}, "ground_state": {"method": "r²SCAN+rVV10", "program": "dft", "energy_above_hull_meV_per_atom": 0, "magnetic_order": "none"}, "notes_on_the_results": {"notes": ["In this method it is a semimetal, whose few free carriers depend on how the Fermi level is smeared. Their plasma energy comes out about 0.9 eV (0.6 along a, 1.3 along b and 0.8 along c), which is too rough to count as a value, and the plasmon gets none either.", "Up to 8 eV, the mean ε₂ of the transitions between bands has a local peak of 34 at 1.4 eV. It is already over 1 at 0.3 eV, the lowest energy that is looked at, so no onset is given.", "At 633 nm, by axis, ε is 4.5 + 16i along a, −1.4 + 15i along b and −4.6 + 23i along c. Depending on the polarisation, it reflects 46% along a, 51% along b and 60% along c, a contrast of 14 points.", "The absorption of a small sphere of it in water has no strong, clear peak between 0.5 and 5 eV, but rises to 69 μm² per μm³ by 5 eV. The sphere's plasmon needs ε₁ near −3.5 and a small ε₂.", "From 3.93 eV to 6.05 eV, ε₁ is negative for one polarisation and positive for another, and that is the widest of several such stretches. But to count as hyperbolic it has to be larger in size than ε₂ in both, and no such range is 0.05 eV wide. Within that stretch it comes nearest at 4.76 eV, where ε is 0.30 + 6.5i along a, 2.2 + 7.2i along b and −1.8 + 5.1i along c.", "The remaining notes are on the crystal's structure and ground state.", "Spin–orbit coupling takes the ground state's density of states at the Fermi level from 0.08 to 0.11 per eV per atom."]}, "run_times": {"this_property": ["r²SCAN+rVV10 single point with independent-particle optics (8 atoms, 270 k-points, 67 empty bands): 27 min on 4 vCPUs (AMD EPYC)."]}}